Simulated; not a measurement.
{"formula": "ScSiTe3", "space_group": "P-31m", "property": "point defect", "of": {"defect": "As on Te's site"}, "method": {"name": "HSE06 supercell at one k-point, with the atoms held where r²SCAN+rVV10 left them after a search in PBEsol, and corrected for its size", "program": "VASP 6.6.1, with our DFT code for the band gap and the permittivities, and pydefect 0.10.1 for the correction", "known_error": "Only two deep acceptors' levels were checked, which were 0.06 and 0.13 eV deeper than measured."}, "notes": ["Charges from +1 to −1 were calculated, in a supercell of 50 atoms whose images lie 10.0 Å apart. There, at one mean-value k-point, away from Γ, VASP relaxed eight defect structures with PBEsol, and then, with r²SCAN+rVV10, the best at each charge that the defect held. A relaxation stops, often at its first step in the second functional, once it is predicted to gain under 4 meV more in the first or 8 meV in the second, and that gain is counted. One that runs out of steps may have up to 50 meV left. The size correction (after Kumagai and Oba) uses a static permittivity of 7.0 to 15.7 by axis.", "Only the nearest neighbours are listed, so longer bonds may be left out.", "The remaining notes are on the crystal's structure and ground state.", "Without spin–orbit coupling, a narrow gap in r²SCAN+rVV10 of a compound of Sb, Te, Hg or Tl can be too wide as well as too narrow.", "With spin–orbit coupling a gap in r²SCAN+rVV10 is usually too narrow, so it needn't be nearer the real one than the gap without."], "caution": "Some of these results are doubtful; see the notes after them.", "values": {"host_band_gap_eV": 1.24, "stable_charges": [0, -1], "transition_levels": [{"charges": "0/-1", "above_valence_band_eV": 0.27, "below_conduction_band_eV": 0.97}]}, "structure": {"cell": {"a": 7.023, "c": 7.161}, "sites": [["Sc", "2c", "1/3", "2/3", 0], ["Si", "2e", 0, 0, 0.1596], ["Te", "6k", 0.3433, 0, 0.2591]], "relaxed_in": "r²SCAN+rVV10", "starting_structure": "a guess, made by putting other elements into another crystal's structure, and relaxing or resizing it with learned potentials"}, "ground_state": {"method": "r²SCAN+rVV10", "program": "our DFT code", "energy_above_hull_meV_per_atom": 0, "magnetic_order": "none"}, "notes_on_the_results": {"notes": ["VASP then ran HSE06 on two of the defect's structures and on the perfect cell, with the atoms held. Those are the states that were stable in r²SCAN or might become so, and the hybrid hasn't tested any other charge. The valence-band top is the perfect cell's highest level, moved by r²SCAN's step from its k-point to the true top, and the gap of 1.2 eV is HSE06's by our DFT code. These values leave out spin–orbit coupling, which narrows the ground state's gap by 0.24 eV.", "As the Fermi level rises through the gap, the defect's charge goes from 0 to −1. (0/−1) lies 0.27 eV above the valence-band top and 0.97 eV below the conduction-band bottom. No positive state was found to be stable in the gap.", "Counting from the valence-band top, the study from r²SCAN+rVV10's energies, in the same gap, has (0/−1) at 0.11 eV.", "At a charge of −1, it has 1 Si at 2.29 Å and 2 Sc at 2.69 Å, where Te had 1 Si at 2.51 Å and 2 Sc at 2.96 Å. At a charge of 0, with one unpaired electron and 52% of the atoms' spin on one As, it has 1 Si at 2.31 Å and 2 Sc at 2.72 Å, where Te had 1 Si at 2.51 Å and 2 Sc at 2.96 Å.", "At a charge of 0, HSE06 leaves a force of 0.8 eV/Å, net of any in the perfect cell, on an atom, so that state might gain up to some tenths of an eV by relaxing."]}, "run_times": {"this_property": ["Our DFT code, r²SCAN single point, 2 runs (10 atoms): 10 s (150 k-points) and 14 s (4×4×4 k-mesh) on 4 vCPUs.", "Our DFT code, r²SCAN single point with band energies (10 atoms, 81 k-points, bands at 66 k-points): 8 s on 16 vCPUs (AMD EPYC).", "Our DFT code, r²SCAN single point with band energies, 4 runs (10 atoms): from 11 s (4×4×4 k-mesh, bands at 4 k-points) to 22 s (81 k-points, bands at 35 k-points) on 4 vCPUs, summing to 62 s.", "Our DFT code, HSE06 single point with band energies (10 atoms, 4×4×4 k-mesh, bands at 4 k-points): 1.7 min on 16 vCPUs (AMD EPYC).", "Our DFT code, r²SCAN DFPT Γ-point phonons, permittivity and Born charges with their ground state (10 atoms, 81 k-points, further k-points of its own for the field's response): 59 s on 16 vCPUs (AMD EPYC).", "pydefect, finite-size charge corrections, 8 runs: 2 to 3 s each on 4 vCPUs (AMD EPYC), summing to 21 s.", "Its runs, timed or not, include those on the perfect crystal, and the semilocal search for the defect's structures."]}}